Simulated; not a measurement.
{"formula": "GeF2", "space_group": "P2_12_12_1", "property": "surface energy and band edges", "of": {"face": "(0 1 0)", "termination": "half a plane of Ge, with F at 0.43 Å, F at 1.17 Å, F at 1.34 Å, F at 2.08 Å, 2 Ge at 2.53 Å and F at 2.99 Å beneath it as cut"}, "method": {"name": "r²SCAN+rVV10 on a slab, with HSE06 for the band edges that are marked so", "program": "dft", "known_error": "In our tests on ten faces, ionisation energies were on average 0.4 eV off in HSE06 and 0.8 in r²SCAN, and up to 1.1 and 1.7 too low (MgO), and seven faces' affinities 0.3 and 0.4 eV off on average, and up to 0.9 and 1.2; the surface energy is untested."}, "notes": ["The cut parts groups that share a corner in the crystal, and leaves the bridging F on only one of them. Such a face may bond again in a way that wasn't found, and lie much lower.", "Layers, chains or molecules can stay where the learned potential left them, with forces under the limit, so the outer atoms' moves are unsure.", "The cut leaves half of one plane on each side, and a face that ends in a whole plane can have very different values.", "The cut breaks 5.6 Ge–F (2.11 Å) bonds per nm², for the two new faces together.", "The slab is bare and stoichiometric. A learned potential (PET-OMat) chose its cut and starting positions, from which r²SCAN+rVV10 relaxed it, with its middle held. A reconstruction may have been missed.", "The remaining notes are on the crystal's structure and ground state.", "The gap of a halide in r²SCAN+rVV10 is typically 25 to 35% too narrow, by our tests."], "values": {"surface_energy_J_per_m2": 0.24, "ionisation_energy_eV": 6.68, "electron_affinity_eV": 2.25, "ionisation_energy_hse06_eV": 7.03, "electron_affinity_hse06_eV": 1.84, "gap_at_face_eV": 4.43, "tensile_surface_stress_averaged_over_directions_N_per_m": 0.2, "outer_atoms_move_out_from_slab_middle_A": {"Ge": -0.24}}, "structure": {"cell": {"a": 4.458, "b": 5.118, "c": 8.02}, "sites": [["Ge", "4a", 0.2479, 0.0052, 0.1271], ["F", "4a", 0.0399, 0.5886, 0.5275], ["F", "4a", 0.0691, 0.2337, 0.2841]], "relaxed_in": "r²SCAN+rVV10", "starting_structure": "a measured one from the Crystallography Open Database", "slab": {"atoms": 48, "thickness_A": 20.5, "surface_cell": {"a": 4.46, "b": 8.02, "gamma": 90.0}}}, "ground_state": {"method": "r²SCAN+rVV10", "program": "dft", "energy_above_hull_meV_per_atom": 21, "magnetic_order": "none"}, "notes_on_the_results": {"notes": ["The remaining notes are on the crystal's structure and ground state.", "Its volume ends 9% smaller than in the measured structure from which it began. The calculation leaves out thermal and zero-point expansion."]}, "run_times": {"this_property": ["The learned potential PET-OMat, first guess at the structure, which DFT may not use (12 atoms): 12 s on 4 vCPUs (AMD EPYC).", "The learned potential PET-OMat, screening and relaxations of candidate slabs, 4 runs (at most 128 atoms): from 70 s (1 face) to 5.6 min (12 faces) on 16 vCPUs, summing to 9.5 min.", "r²SCAN+rVV10 relaxation in a fixed cell, 6 runs (cell with vacuum): from 36 s (48 atoms, 8 k-points, 6 steps) to 63 s (36 atoms, 8 k-points, 14 steps) on 16 vCPUs (AMD EPYC), summing to 4.8 min.", "r²SCAN+rVV10 single point, 6 runs (cell with vacuum): from 10 s (24 atoms, 20 k-points) to 25 s (36 atoms, 20 k-points) on 16 vCPUs (AMD EPYC), summing to 2.0 min.", "r²SCAN+rVV10 single point, 6 runs: from 11 s (12 atoms, 75 k-points) to 36 s (36 atoms, 6 k-points, cell with vacuum) on 4 vCPUs (AMD EPYC), summing to 2.1 min.", "r²SCAN+rVV10 single point with band energies, 3 runs (cell with vacuum): from 43 s (36 atoms, 20 k-points, bands at 33 k-points) to 65 s (48 atoms, 15 k-points, bands at 26 k-points) on 16 vCPUs (AMD EPYC), summing to 2.7 min.", "r²SCAN+rVV10 single point with band energies, 2 runs (12 atoms, bands at 1 k-point): 8 s (32 k-points) and 9 s (54 k-points) on 4 vCPUs (AMD EPYC).", "HSE06 single point with band energies (12 atoms, 32 k-points, bands at 3 k-points): 27 s on 16 vCPUs (AMD EPYC).", "HSE06 single point, 3 runs (cell with vacuum): from 2.0 min (24 atoms, 9 k-points) to 7.2 min (36 atoms, 6 k-points) on 16 vCPUs (AMD EPYC), summing to 13 min.", "Together these used 8.9 vCPU-hours.", "These runs were for 3 cuts of its faces together."]}}